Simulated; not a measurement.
{"formula": "BiCuPdSe3", "space_group": "P2_12_12_1", "property": "point defect", "of": {"defect": "Se vacancy", "site": ["Se", "4a", 0.2284, 0.1331, 0.9124]}, "method": {"name": "HSE06 supercell at one k-point, with the atoms held where r²SCAN left them after a search in PBEsol, and corrected for its size", "program": "VASP 6.6.1, with our DFT code for the band gap and the permittivities, our DFT code for the step to the valence-band top, and pydefect 0.10.1 for the correction", "known_error": "Seven anion vacancies' levels were 0.5 eV from measured ones on average. Any check of this hybrid's levels against measurement, here or in the notes, used r²SCAN's step from the supercell's highest filled level to the valence-band top. None was repeated with the hybrid's own step, which is used here. That step is calculated in our DFT code, and is taken to be the same in VASP."}, "notes": ["Only the nearest neighbours are listed, so longer bonds may be left out.", "The remaining notes are on the crystal's structure and ground state.", "r²SCAN puts Cu's and Ag's filled d levels too high, so such a compound's gap is typically 0.6 to 1.1 eV too narrow, and can close."], "caution": "Some of these results are doubtful; see the notes after them.", "structure": {"cell": {"a": 5.125, "b": 8.054, "c": 13.437}, "sites": [["Bi", "4a", 0.0879, 0.1216, 0.1326], ["Cu", "4a", 0.0301, 0.1147, 0.4393], ["Pd", "4a", 0.0068, 0.6342, 0.7503], ["Se", "4a", 0.2284, 0.1331, 0.9124], ["Se", "4a", 0.2331, 0.6331, 0.9142], ["Se", "4a", 0.2463, 0.3822, 0.7026]], "relaxed_in": "r²SCAN", "starting_structure": "a measured one from the Crystallography Open Database"}, "values": {"host_band_gap_eV": 1.0, "stable_charges": [2, 0], "further_charges_may_be_stable": true, "transition_levels": [{"charges": "+2/0", "above_valence_band_eV": 0.28, "below_conduction_band_eV": 0.72}]}, "ground_state": {"method": "r²SCAN", "program": "our DFT code", "energy_above_hull_meV_per_atom": 0, "magnetic_order": "none"}, "notes_on_the_results": {"notes": ["Charges from +2 to 0 were calculated, in a supercell of 48 atoms whose images lie 9.5 Å apart. There, at one mean-value k-point, away from Γ, VASP relaxed nine defect structures with PBEsol, and then, with r²SCAN, the best at each charge that the defect held. A relaxation stops, often at its first step in the second functional, once it is predicted to gain under 4 meV more in the first or 8 meV in the second, and that gain is counted. One that runs out of steps may have up to 50 meV left. The size correction (after Kumagai and Oba) uses a static permittivity of 29 to 35 by axis, from our DFT code's perturbation theory with r²SCAN. That functional gives this crystal a direct gap of only 0.53 eV, so the permittivity is a rough one, from a coarse k-mesh that avoids the points of high symmetry. Of three sites it is on the one that is lowest at a charge of +2, by 0.06 and 0.60 eV in PBEsol. Its other charges were started only there, and on another site its levels may differ.", "VASP then ran HSE06 on three of the defect's structures and on the perfect cell, with the atoms held. Those are the states that were stable in r²SCAN or might become so, and the hybrid hasn't tested any other charge. The valence-band top is the perfect cell's highest level, moved by HSE06's own step from its k-point to the true top, and the gap of 1.0 eV is HSE06's by our DFT code. These values leave out spin–orbit coupling, which narrows the ground state's gap by 0.09 eV. The step from the perfect cell's highest filled level to the valence-band top is 0.14 eV, by two HSE06 runs in our DFT code on r²SCAN's structures: the perfect supercell at its one k-point, and the crystal's own cell on a k-mesh. Having only one k-point shifts that level, usually downwards through the exact exchange, and counting the step from it cancels that error.", "As the Fermi level rises through the gap, the defect's charge goes from +2 to 0. (+2/0) lies 0.28 eV above the valence-band top and 0.72 eV below the conduction-band bottom. It takes more than one electron at once (negative U), and there the charge +1 lies 0.16 eV higher. No negative state was found to be stable in the gap.", "Counting from the valence-band top, the study from r²SCAN's energies, in the same gap, has (+1/0) at 0.29 eV.", "At a charge of +2, one Cu atom nearby moves 1.0 Å away from the site, and then has 3 Se at 2.29 to 2.32 Å. At a charge of 0, one Bi atom nearby moves 1.0 Å towards the site, and then has 2 Se at 2.68 to 2.92 Å and 2 Pd at 2.93 to 3.27 Å.", "No run was made at a negative charge, since the search stops where PBEsol shows no level of the defect's own for more electrons, so such a state isn't ruled out. That near the valence-band top, and at so high a charge, (+2/0) may not lie in the gap at all, given the error of the correction for the cell's size.", "The remaining notes are on the crystal's structure and ground state.", "The ground state's band edges weren't searched for again with spin–orbit coupling, so its gap with that may be too wide."]}, "run_times": {"this_property": ["Our DFT code, HSE06 single point with band energies (24 atoms, 30 k-points, bands at 9 k-points): 12 min on 32 vCPUs (AMD EPYC).", "Our DFT code, r²SCAN single point with band energies (24 atoms, 54 k-points, bands at 4 k-points): 23 s on 16 vCPUs (AMD EPYC).", "Our DFT code, r²SCAN DFPT permittivity and Born charges with their ground state (24 atoms, 30 k-points): 36 min on 16 vCPUs (AMD EPYC).", "Our DFT code, r²SCAN DFPT Γ-point phonons with their ground state (24 atoms, 30 k-points): 6.2 h on 16 vCPUs (AMD EPYC).", "pydefect, finite-size charge corrections, 10 runs: 2 to 4 s each on 4 vCPUs, summing to 25 s.", "Our DFT code, HSE06 single point of the perfect supercell for the step to the valence-band top (48 atoms, 1 k-point): 34 s on 16 vCPUs (Intel Xeon).", "Our DFT code, HSE06 single point with band edges for the step to the valence-band top (24 atoms, 30 k-points): 3.1 min on 16 vCPUs (Intel Xeon).", "Its runs, timed or not, include those on the perfect crystal, and the semilocal search for the defect's structures."]}}